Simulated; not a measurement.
{"formula": "BiTeCl", "space_group": "P6_3mc", "property": "relaxed structure and ground state", "method": {"name": "optB88-vdW", "program": "VASP 6.6.1", "in_general": "The crystal is relaxed with density functional theory in VASP, a plane-wave PAW code, using optB88-vdW, a nonlocal van der Waals functional, with spin. DFT starts from a learned potential's guess (PET-MAD or PET-OMat) where that lies near the starting structure, and from the starting structure too where the guess goes far. A few collinear magnetic orders are tried wherever a moment survives, and the relaxation keeps the starting symmetry unless such an order lowers it. All this is at 0 K, for perfectly ordered crystals, without zero-point energy, spin–orbit coupling or a Hubbard U. VASP gives the energies, forces and stresses, and our own optimiser moves the atoms and the cell, with the stress corrected for the finite cutoff.", "caveats": ["Spin–orbit coupling, which is left out, may narrow or close this gap. In our tests on 266 insulators with bismuth, pooled over methods from PBE and r²SCAN to hybrids and G₀W₀, it took 0.45 eV off the gap in the median, and up to 1.7."]}, "values": {"volume_Å3_per_atom": 33.56, "density_g_per_cm3": 6.14, "formation_energy_eV_per_atom": -0.689, "band_gap_eV": 1.15, "least_direct_gap_eV": 1.18, "magnetic_order": "none"}, "structure": {"cell": {"a": 4.294, "c": 12.61}, "sites": [["Bi", "2b", "1/3", "2/3", 0], ["Te", "2b", "1/3", "2/3", 0.3602], ["Cl", "2a", 0, 0, 0.1349]], "relaxed_in": "optB88-vdW", "starting_structure": "a calculated one from the Materials Project", "before_relaxation": {"space_group": "P6_3mc", "cell": {"a": 4.284, "c": 13.09}, "sites": [["Bi", "2b", "1/3", "2/3", 0], ["Te", "2b", "1/3", "2/3", 0.3668], ["Cl", "2a", 0, 0, 0.126]]}}, "notes_on_the_results": {"notes": ["Relaxed BiTeCl: space group P6_3mc, 6 atoms in the primitive cell, 33.56 Å³ per atom, 6.14 g/cm³", "Neighbours: Bi has 3 Cl at 3.01 Å and 3 Te at 3.04 Å. Te has 3 Bi at 3.04 Å. Cl has 3 Bi at 3.01 Å.", "The strongest bonds, judged by their lengths, form layers, and the shortest contact between those is Te–Cl at 3.77 Å.", "Formation energy: −0.689 eV per atom, from rhombohedral Bi (space group R-3m), trigonal Te (space group P3_121) and Cl₂ molecules.", "Magnetism: no moments survive from a start with parallel spins.", "Band gap (optB88-vdW): 1.15 eV, indirect, from a point near k = (0.03, 0.03, 0) to Γ. At their nearest, the two edges' k-points lie 0.09 Å⁻¹ apart. The least direct gap is 1.18 eV, at Γ. Spin–orbit coupling, which is left out, may narrow or close this gap. In our tests on 266 insulators with bismuth, pooled over methods from PBE and r²SCAN to hybrids and G₀W₀, it took 0.45 eV off the gap in the median, and up to 1.7. Here k is in the reciprocal axes of the conventional cell."]}, "run_times": {"this_calculation": ["VASP, optB88-vdW single point (6 atoms, 50 k-points, spin-polarised, light settings): 45 s on 16 vCPUs (AMD EPYC).", "The learned potential PET-OMat, finite-difference Hessian to precondition DFT's relaxation, 2 runs (6 atoms): 8 s each on 4 vCPUs (AMD EPYC).", "VASP, optB88-vdW relaxation, 2 runs (6 atoms): 2.8 min (147 k-points, 3 steps) and 4.0 min (50 k-points, 5 steps) on 16 vCPUs (AMD EPYC).", "VASP, optB88-vdW single point with band energies (6 atoms, 54 k-points, bands at 79 k-points): 2.7 min on 16 vCPUs (AMD EPYC).", "Together these used 2.8 vCPU-hours."]}}